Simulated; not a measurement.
{"formula": "CuAs2", "space_group": "P2_1/c", "property": "surface energy and band edges", "of": {"face": "(1 0 0)", "termination": "Cu, with As at 0.42 Å beneath it as cut"}, "method": {"name": "r²SCAN on a slab, with HSE06 for the band edges that are marked so", "program": "dft", "known_error": "In our tests on ten faces, ionisation energies were on average 0.4 eV off in HSE06 and 0.8 in r²SCAN, and up to 1.1 and 1.7 too low (MgO), and seven faces' affinities 0.3 and 0.4 eV off on average, and up to 0.9 and 1.2; the surface energy is untested."}, "notes": ["The cut breaks 9.7 Cu–As (2.52 Å) bonds per nm², besides 4.8 Cu–Cu (2.45 Å) contacts, for the two new faces together.", "The slab is bare and stoichiometric. A learned potential (PET-OMat) chose its cut and starting positions, from which r²SCAN relaxed it, with its middle held. A reconstruction may have been missed."], "values": {"surface_energy_J_per_m2": 0.4, "ionisation_energy_eV": 4.33, "electron_affinity_eV": 3.7, "ionisation_energy_hse06_eV": 4.54, "electron_affinity_hse06_eV": 3.46, "gap_at_face_eV": 0.63, "tensile_surface_stress_averaged_over_directions_N_per_m": -0.4, "outer_atoms_move_out_from_slab_middle_A": {"Cu": -0.34}}, "structure": {"cell": {"a": 6.069, "b": 5.156, "c": 8.036, "beta": 112.06}, "sites": [["Cu", "4e", 0.1483, 0.0146, 0.431], ["As", "4e", 0.2237, 0.7162, 0.6983], ["As", "4e", 0.4013, 0.1325, 0.077]], "relaxed_in": "r²SCAN", "starting_structure": "a calculated one from the Alexandria database", "slab": {"atoms": 36, "thickness_A": 16.9, "surface_cell": {"a": 5.16, "b": 8.04, "gamma": 90.0}}}, "ground_state": {"method": "r²SCAN", "program": "dft", "energy_above_hull_meV_per_atom": 4, "magnetic_order": "none"}, "notes_on_the_results": {"notes": ["The remaining notes are on the crystal's structure and ground state.", "At its size, the gap in r²SCAN is typically 20 to 40% too narrow, by our tests, and can be under half the real one."]}, "run_times": {"this_property": ["The learned potential PET-OMat, first guess at the structure, which DFT may not use (12 atoms): 10 s on 4 vCPUs (AMD EPYC).", "The learned potential PET-OMat, screening and relaxations of candidate slabs, 3 runs (at most 128 atoms): from 70 s (1 face) to 5.5 min (12 faces) on 16 vCPUs (AMD EPYC), summing to 8.3 min.", "r²SCAN relaxation in a fixed cell, 9 runs (cell with vacuum): from 17 s (24 atoms, 15 k-points, 4 steps) to 81 s (36 atoms, 42 k-points, 4 steps) on 16 vCPUs, summing to 5.4 min.", "r²SCAN single point, 10 runs: from 13 s (24 atoms, 16 k-points, cell with vacuum) to 78 s (36 atoms, 99 k-points, cell with vacuum) on 16 vCPUs, summing to 5.9 min.", "r²SCAN single point, 4 runs: from 20 s (12 atoms, 144 k-points) to 35 s (24 atoms, 8 k-points, cell with vacuum) on 4 vCPUs (AMD EPYC), summing to 1.8 min.", "r²SCAN single point with band energies, 2 runs (36 atoms, 24 k-points, bands at 22 k-points, cell with vacuum): 37 to 58 s each on 16 vCPUs (AMD EPYC).", "r²SCAN single point with band energies, 2 runs (12 atoms, 80 k-points, bands at 1 k-point): 12 to 16 s each on 4 vCPUs (AMD EPYC).", "HSE06 single point with band energies (12 atoms, 80 k-points, bands at 10 k-points): 34 s on 16 vCPUs (AMD EPYC).", "HSE06 single point, 3 runs (24 atoms, cell with vacuum): from 42 s (8 k-points) to 93 s (16 k-points) on 16 vCPUs (AMD EPYC), summing to 3.7 min.", "Together these used 7.0 vCPU-hours.", "These runs were for 4 cuts of its faces together."]}}